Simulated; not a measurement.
{"formula": "SrCaHf2O6", "space_group": "Imm2", "property": "Seebeck coefficient against doping and temperature", "of": {"carriers": "holes"}, "method": {"name": "Boltzmann equation at a constant relaxation time, on r²SCAN's bands with spin–orbit coupling", "program": "The DFT code and BoltzTraP2 26.3.1", "known_error": "In our only tests with gaps over 1 eV in r²SCAN, on three oxides and TiCoSb, whose gaps reach 2.2 eV, it fell short of all 14 measured coefficients, typically by a third."}, "notes": ["BoltzTraP2 interpolated the bands from 211 k-points that symmetry leaves distinct, and misses further points near the edges by about 1 meV.", "Each mass is that of one parabolic band with as many holes and the same conductivity or Seebeck coefficient.", "The values without an axis are for grains of all orientations side by side.", "While one sign of carrier conducts, the coefficient depends on how the relaxation time changes with energy, and not on its length. The second set of values has scattering in proportion to the density of states, which in doped crystals missed measurements by more, nearly always falling short, and sometimes had the wrong sign.", "Doping only moves the Fermi level in the static crystal's bands, which is crude at 10²¹ per cm³. Phonon drag and polarons are left out, and whether the crystal can be so doped or so heated isn't calculated.", "The remaining notes are on the crystal's structure and ground state.", "The gap in r²SCAN is typically 20 to 30% too narrow, by our tests."], "caution": "Some of these results are doubtful; see the notes after them.", "values": {"net_doping_per_cm3": [1e+18, 1e+19, 1e+20, 1e+21], "seebeck_coefficient_microvolt_per_K": {"300 K": [608, 414, 253, 139], "600 K": [794, 596, 401, 223], "900 K": [865, 666, 469, 277]}, "seebeck_coefficient_with_scattering_by_density_of_states_microvolt_per_K": {"300 K": [456, 261, 88, 4], "600 K": [624, 427, 233, 73], "900 K": [720, 522, 326, 145]}, "seebeck_coefficient_by_axis_microvolt_per_K": {"a": {"300 K": [585, 391, 229, 124], "600 K": [775, 577, 383, 210], "900 K": [855, 657, 460, 271]}, "b": {"300 K": [660, 467, 307, 168], "600 K": [830, 632, 435, 248], "900 K": [887, 689, 491, 296]}, "c": {"300 K": [611, 417, 253, 133], "600 K": [787, 589, 394, 215], "900 K": [854, 656, 458, 266]}}, "conductivity_over_relaxation_time_1e18_per_ohm_m_s": {"300 K": [0.018, 0.18, 1.6, 11], "600 K": [0.0098, 0.098, 0.96, 8.4], "900 K": [0.007, 0.07, 0.7, 6.6]}, "conductivity_over_relaxation_time_by_axis_1e18_per_ohm_m_s": {"a": {"300 K": [0.025, 0.25, 2.1, 13], "600 K": [0.011, 0.11, 1.1, 9.2], "900 K": [0.0076, 0.076, 0.75, 7.0]}, "b": {"300 K": [0.0098, 0.097, 0.93, 9.0], "600 K": [0.0077, 0.077, 0.77, 7.4], "900 K": [0.0064, 0.064, 0.63, 6.2]}, "c": {"300 K": [0.019, 0.19, 1.7, 12], "600 K": [0.01, 0.1, 1.0, 8.8], "900 K": [0.0071, 0.071, 0.7, 6.6]}}, "fermi_level_below_the_valence_band_top_eV": {"300 K": [-0.1, -0.04, 0.02, 0.11], "600 K": [-0.31, -0.19, -0.07, 0.05], "900 K": [-0.56, -0.38, -0.2, -0.02]}, "conductivity_mass_in_electron_masses": {"300 K": [1.5, 1.6, 1.8, 2.5], "600 K": [2.9, 2.9, 2.9, 3.3], "900 K": [4.0, 4.0, 4.0, 4.3]}, "seebeck_mass_in_electron_masses": {"300 K": [2.4, 2.5, 3.2, 5.5], "600 K": [5.1, 5.1, 5.2, 5.8], "900 K": [5.9, 5.9, 5.9, 6.1]}, "highest_power_factor_over_relaxation_time_1e10_W_per_m_K2_s": {"300 K": 22, "600 K": 42, "900 K": 50}, "doping_at_that_power_factor_per_cm3": {"300 K": 1e+21, "600 K": 1e+21, "900 K": 1e+21}, "seebeck_coefficient_at_that_power_factor_microvolt_per_K": {"300 K": 139, "600 K": 223, "900 K": 277}, "gap_of_these_bands_eV": 4.65}, "structure": {"cell": {"a": 5.761, "b": 8.043, "c": 5.729}, "sites": [["Sr", "2a", 0, 0, 0], ["Ca", "2b", 0, 0.5, 0.0335], ["Hf", "4d", 0, 0.2501, 0.5109], ["O", "2a", 0, 0, 0.4262], ["O", "2b", 0, 0.5, 0.618], ["O", "8e", 0.2414, 0.303, 0.2502]], "relaxed_in": "r²SCAN", "starting_structure": "a calculated one, made by putting other elements into a structure from the Materials Project or the Crystallography Open Database and relaxing it with the learned potential PET-OMat"}, "ground_state": {"method": "r²SCAN", "program": "dft", "energy_above_hull_meV_per_atom": 20, "magnetic_order": "none"}, "notes_on_the_results": {"notes": ["The bands have a gap of 4.65 eV, against a gap of 4.70 eV without spin–orbit coupling.", "Within 0.3 eV of their top, the valence bands have maxima at Γ (one valley), at the zone-boundary point k = (0, 1, 0) (one valley, in one spin–orbit branch, 0.08 eV lower), at the zone-boundary point k = (0.5, 0, 0.5) (2 valleys, in one spin–orbit branch, 0.10 eV lower), at Γ (one valley, 0.12 eV lower) and further off at other points. Here k is in the reciprocal axes of the conventional cell. Valleys with a barrier of under 15 meV between them count as one. Where the coupling parts the spins, a valley that is named for a point may lie beside it.", "The highest power factor is sought among the dopings of 10¹⁷ to 10²¹ per cm³ that give the coefficient the carriers' own sign, and leave the Fermi level within 0.5 eV of the gap. At 300, 600 and 900 K it is still rising at one of those limits."]}, "run_times": {"this_property": ["r²SCAN+SOC single point with band energies, 3 runs (10 atoms, 4×4×4 k-mesh): from 10 s (bands at 50 k-points) to 33 s (bands at 135 k-points) on 16 vCPUs (AMD EPYC), summing to 60 s.", "BoltzTraP2, band interpolation and Boltzmann transport (10 atoms, 26 bands, 211 irreducible k-points): 10 s on 4 vCPUs (Intel Xeon).", "BoltzTraP2, band interpolation and search for valleys (10 atoms, 26 bands, 211 irreducible k-points): 4 s on 4 vCPUs (Intel Xeon).", "Together these used 17 vCPU-minutes."]}}